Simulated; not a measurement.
{"title": "Co-reactant's ligand exchange, on α-cristobalite SiO₂(101) with 4.9 single silanols per nm²: first Cu(acac)₂ binds at O–H and loses acac as Hacac; and in this step HCOOH replaces the grafted group's acac with O₂CH, releasing Hacac", "sort": "co-reactant's ligand exchange", "process": "Steps of this sort occur in a co-reactant's half-cycle of atomic layer deposition. These molecules and this surface are one of many combinations that were calculated for comparison, and need not be a working process.", "equation": "O–Cu(acac)* + HCOOH → O–Cu(O₂CH)* + Hacac", "notation": "A star marks what is bound to the surface. The atoms before a grafted atom count the surface's hydrogens that its ligands have taken, and it may be bonded to more. acac is acetylacetonato.", "surface": "α-cristobalite SiO₂(101) with 4.9 single silanols per nm², carrying the product of O–H* + Cu(acac)₂ → O–Cu(acac)* + Hacac. Its Cu atom is bonded to one O of the face's own", "molecules": ["Cu(acac)₂, bis(acetylacetonato)copper", "HCOOH, formic acid", "Hacac, acetylacetone (enol)"], "series": [{"series": "on α-cristobalite SiO₂(101) with 4.9 single silanols per nm²: first M(acac)₂ binds at O–H and loses acac as Hacac; and in this step HCOOH replaces the grafted group's acac with O₂CH, releasing Hacac", "what_changes": "the central atom M", "here": "Cu"}, {"series": "on α-cristobalite SiO₂(101) with 4.9 single silanols per nm²: first CuL₂ binds at O–H and loses L as HL; and in this step HCOOH replaces the grafted group's L with O₂CH, releasing HL", "what_changes": "the ligand L", "here": "acac"}, {"series": "on α-cristobalite SiO₂(101) with 4.9 single silanols per nm²: first Cu(acac)₂ binds at O–H and loses acac as Hacac; and in this step HY replaces the grafted group's acac with Y, releasing Hacac", "what_changes": "the molecule HY", "here": "HCOOH"}], "method": {"slab": "The slab was cut from the bulk crystal, with two sheets of tetrahedra. Its lowest layers are held at the bulk's places, and their cut bonds are capped with H. Its top was annealed with the learned potential PET-MAD-S 1.6, and r²SCAN+rVV10 then chose among several forms. The cell has r²SCAN+rVV10's own lattice constants. For this record DFT relaxed all but the 40 held atoms of the slab's 126 (CuSi₃₂C₅H₂₂O₆₆), in a periodic cell of 12.86 by 12.86 Å at 99° (1.63 nm²) that is 27.5 Å high.", "dft": "Plane-wave PAW DFT in our DFT code, with a cutoff of 540 eV (around which the plane waves fade out), the Γ point alone, Gaussian smearing of 0.01 eV and a dipole correction. Each gas is one molecule in a box, at the same cutoff. Structures were converged on r²SCAN+rVV10's own forces, to 0.03 eV/Å unless a doubt says otherwise, by our optimiser, in which a learned potential only chooses the next point. Each energy is then a single point with a search for lower electronic states, magnetic ones included. The values in HSE06-D3(BJ), rev-vdW-DF2, RPBE and ωB97M-V are such single points on r²SCAN+rVV10's structures, and not those methods' own minima or saddles. RPBE has no dispersion term, so can put a state that dispersion binds, as it does a large adsorbed molecule, far too high.", "search": "Paths were searched with the potential PET-MAD (PET-MAD-S 1.6, learned from r²SCAN without spin), with D3(BJ) added. From 4 choices of reacting atoms it relaxed 288 poses with the bonds half made, tried to climb from 36 of them to saddles, and drove the bonds from 20 other starts, and found 23 paths, repeats included. The choices were of these sorts: at the grafted Cu, with the molecule's hydrogen going straight to the acac; at the grafted Cu, with the acid's other oxygen binding. A second learned potential made 182 further searches for saddles and relaxed 200 poses of the adsorbed gas. The path that is given began as the second potential's proposal. 6 of the lowest paths were then tried in DFT. The record gives one that runs downhill from the gas if there is one, and otherwise the lowest, preferring those without side reactions. Each saddle has a negative curvature in DFT, and was followed down on both sides. A lower path, or another reaction altogether, may exist. Any barrier between the gas and the path's start wasn't searched for in DFT.", "zero_point_terms": "They are harmonic, from the vibrations of 10 atoms at and around the reacting bonds, with all the others held. Each is for r²SCAN+rVV10's own states, and needn't suit a method whose value is between others. None is given for a value whose free molecule isn't wholly among those atoms.", "warnings": "The optimiser's points go through the program's interface for dynamics, which can warn of a trajectory's energy whenever the search jumps to an unrelated structure. A real change of electronic state at a given structure shows against its single point, and is then listed as a doubt."}, "known_errors": ["This sort of step missed our check against measurements. Against 4 measured apparent activation energies, of silanes with silica's OH and of water with Al–CH₃, with zero-point terms added, r²SCAN+rVV10 was off by 0.27 eV on average (31% of their mean size), and too low in 2. On the same structures the error was 0.26 eV (30%) in HSE06-D3(BJ), 0.28 eV (33%) in rev-vdW-DF2, 0.48 eV (56%) in RPBE. Of 5 differences over 0.3 eV between those cases, r²SCAN+rVV10 had the right sign in 3, and was off by 0.45 eV (55%) on average. One reference was measured in supercritical CO₂, and one is our slope through two measured rates. No barrier of a metal precursor, or on a nitride, was checked. As a rough test of energies, one molecule's ligand exchanges in r²SCAN+rVV10 released this share of a whole cycle's measured heat, which includes the film's condensation: 72% for Al₂O₃.", "In 97 random steps of this kind, searched with one potential, a second search with twice the tries found a path more than 0.1 eV lower, or one with no barrier, in 16, where barriers averaged 0.9 eV. Three slower ones hadn't ended, and neither search can find a mechanism that wasn't among its routes.", "On our structures, mostly of non-metals, VASP's single points repeated 133 of r²SCAN+rVV10's barriers to 0.008 eV on average (1% of their mean size), and 159 reaction energies to 0.012 eV (1%). A finer k-mesh moved such values by under 0.01 eV on average (under 1%), and by 0.17 eV at most.", "Energies are electronic ones, extrapolated to no smearing, with no zero-point, thermal or entropy terms and no spin–orbit coupling. They hold for this slab and coverage, and the slab's size wasn't varied for this case."], "doubts": ["Some of these results are doubtful; see the notes after them."], "reacting_bonds": {"site_and_mechanism": "at the grafted Cu, with the molecule's hydrogen going straight to the acac", "bonds_to_form": ["H130–O119", "Cu112–O127"], "bonds_to_break": ["O127–H130"], "bonds_free_to_break_or_stay": ["Cu112–O115", "Cu112–O119"]}, "outcome": "One saddle was found on the path. The path's largest rise is from the adsorbed complex to the products apart.", "values": [{"quantity": "barrier", "definition": "The energy of the saddle less that of the adsorbed complex. The path itself starts 0.45 eV above the latter, and no barrier between those two was calculated.", "eV": {"r²SCAN+rVV10": 1.13, "HSE06-D3(BJ)": 1.08, "rev-vdW-DF2": 1.11, "RPBE": 1.25, "ωB97M-V": 1.09}, "agreement": "The slab's 4 methods with dispersion span 0.05 eV, or 4% of r²SCAN+rVV10's value.", "zero_point_term_to_add_eV": {"r²SCAN+rVV10": -0.11}}, {"quantity": "saddle's energy from the gas", "definition": "The energy of the saddle less that of the reactants apart. It's negative where the saddle lies below the gas's level.", "eV": {"r²SCAN+rVV10": 0.02, "HSE06-D3(BJ)": 0.1, "rev-vdW-DF2": 0.22, "RPBE": 1.03, "ωB97M-V": 0.07}, "agreement": "The slab's 4 methods with dispersion agree on the sign, and span 0.20 eV."}, {"quantity": "reverse barrier", "definition": "The energy of the saddle less that of the path's end.", "eV": {"r²SCAN+rVV10": 0.2, "HSE06-D3(BJ)": 0.17, "rev-vdW-DF2": 0.16, "RPBE": 0.09, "ωB97M-V": 0.29}, "agreement": "The slab's 4 methods with dispersion span 0.13 eV, or 65% of r²SCAN+rVV10's value.", "zero_point_term_to_add_eV": {"r²SCAN+rVV10": -0.13}}, {"quantity": "largest rise", "definition": "Each method's own largest rise from one state to a later one, between the reactants and the products, among the states that it calculated. In r²SCAN+rVV10 it's from the adsorbed complex to the products apart.", "eV": {"r²SCAN+rVV10": 2.11, "HSE06-D3(BJ)": 1.99, "rev-vdW-DF2": 1.82, "RPBE": 1.25, "ωB97M-V": 2.09}, "agreement": "The slab's 4 methods with dispersion span 0.29 eV, or 14% of r²SCAN+rVV10's value."}, {"quantity": "adsorption energy", "definition": "The energy of the adsorbed complex less that of the reactants apart. It's negative where the gas binds, before it reacts. Only places near the reacting sites were searched.", "eV": {"r²SCAN+rVV10": -1.11, "HSE06-D3(BJ)": -0.98, "rev-vdW-DF2": -0.88, "RPBE": -0.22, "ωB97M-V": -1.01}, "agreement": "The slab's 4 methods with dispersion agree on the sign, and span 0.23 eV, or 21% of r²SCAN+rVV10's value. RPBE, without dispersion, has the same sign as r²SCAN+rVV10."}, {"quantity": "reaction energy", "definition": "The energy of the products apart less that of the reactants apart. It's negative where the step releases energy. The surface after was relaxed from this path's end, and may not be in its lowest form.", "eV": {"r²SCAN+rVV10": 1.0, "HSE06-D3(BJ)": 1.01, "rev-vdW-DF2": 0.94, "RPBE": 0.69, "ωB97M-V": 1.08}, "agreement": "The slab's 4 methods with dispersion agree on the sign, and span 0.14 eV, or 14% of r²SCAN+rVV10's value. RPBE, without dispersion, has the same sign as r²SCAN+rVV10."}, {"quantity": "reaction energy to the lowest product found", "definition": "The same equation's energy, to the lowest product of a separate search over sites and conformers, which a learned potential proposed and DFT relaxed. No path to that product was calculated. This case's series take this value. Its route or site, before it relaxed: at the grafted Cu, with the acid's other oxygen binding. In it Cu112 is bonded to O98, O127, O129, O104 and C128; O127 is bonded to C128 and Cu112; O129 is bonded to C128 and Cu112.", "eV": {"r²SCAN+rVV10": 0.52, "HSE06-D3(BJ)": 0.56, "rev-vdW-DF2": 0.57, "RPBE": 0.29, "ωB97M-V": 0.53}, "agreement": "The slab's 4 methods with dispersion agree on the sign, and span 0.05 eV, or 10% of r²SCAN+rVV10's value. RPBE, without dispersion, has the same sign as r²SCAN+rVV10."}, {"quantity": "reaction energy before anything leaves", "definition": "The energy of the path's end less that of the reactants apart.", "eV": {"r²SCAN+rVV10": -0.18, "HSE06-D3(BJ)": -0.07, "rev-vdW-DF2": 0.06, "RPBE": 0.93, "ωB97M-V": -0.22}, "agreement": "The slab's 4 methods with dispersion disagree on the sign, and span 0.28 eV, or 156% of r²SCAN+rVV10's value. RPBE, without dispersion, has the opposite sign to r²SCAN+rVV10."}, {"quantity": "desorption energy of what leaves", "definition": "The energy of the products apart less that of the path's end. It includes the surface's relaxation afterwards, and no barrier to it was searched for.", "eV": {"r²SCAN+rVV10": 1.18, "HSE06-D3(BJ)": 1.08, "rev-vdW-DF2": 0.88, "RPBE": -0.24, "ωB97M-V": 1.29}, "agreement": "The slab's 4 methods with dispersion agree on the sign, and span 0.41 eV, or 35% of r²SCAN+rVV10's value. RPBE, without dispersion, has the opposite sign to r²SCAN+rVV10."}], "rate_constants": {"about": "log₁₀ of rates in s⁻¹ over one saddle at one site, by harmonic transition-state theory. Each takes its method's energies, and r²SCAN+rVV10's quantum vibrations of the atoms that the zero-point terms cover, with those under 50 cm⁻¹ raised to that. The spread is that of the methods with dispersion. It isn't the whole error, since tunnelling, other paths, anharmonic motion and the other atoms' entropy are left out. None is given where a barrier is too low for the theory, or from a molecule that the method binds by under 3kT. They haven't been checked against measurements, and aren't rates of growth or etching.", "tables": [{"of": "From the adsorbed complex over the saddle. The molecule can desorb instead, so this doesn't rank gases by how readily they react. The products lie above this saddle, so the whole step can be far slower.", "rates": [{"celsius": 100, "log10_per_second": {"r²SCAN+rVV10": -1.0, "HSE06-D3(BJ)": -0.3, "rev-vdW-DF2": -0.6, "RPBE": -2.6, "ωB97M-V": -0.4}, "spread_in_decades": 0.7}, {"celsius": 200, "log10_per_second": {"r²SCAN+rVV10": 2.0, "HSE06-D3(BJ)": 2.6, "rev-vdW-DF2": 2.3, "RPBE": 0.7, "ωB97M-V": 2.5}, "spread_in_decades": 0.6}, {"celsius": 300, "log10_per_second": {"r²SCAN+rVV10": 4.0, "HSE06-D3(BJ)": 4.4, "rev-vdW-DF2": 4.2, "RPBE": 2.9, "ωB97M-V": 4.4}, "spread_in_decades": 0.4}, {"celsius": 400, "log10_per_second": {"r²SCAN+rVV10": 5.4, "HSE06-D3(BJ)": 5.8, "rev-vdW-DF2": 5.6, "RPBE": 4.5, "ωB97M-V": 5.7}, "spread_in_decades": 0.4}]}, {"of": "Backwards from the path's end over the saddle. The molecule can desorb instead, so this doesn't rank gases by how readily they react.", "rates": [{"celsius": 100, "log10_per_second": {"r²SCAN+rVV10": 11.7, "HSE06-D3(BJ)": null, "rev-vdW-DF2": null, "RPBE": null, "ωB97M-V": 10.6}}, {"celsius": 200, "log10_per_second": {"r²SCAN+rVV10": 12.0, "HSE06-D3(BJ)": null, "rev-vdW-DF2": null, "RPBE": null, "ωB97M-V": 11.1}}, {"celsius": 300, "log10_per_second": {"r²SCAN+rVV10": null, "HSE06-D3(BJ)": null, "rev-vdW-DF2": null, "RPBE": null, "ωB97M-V": 11.5}}, {"celsius": 400, "log10_per_second": {"r²SCAN+rVV10": null, "HSE06-D3(BJ)": null, "rev-vdW-DF2": null, "RPBE": null, "ωB97M-V": 11.7}}]}]}, "states": {"about": "All of these are r²SCAN+rVV10's, unless a key names another method. An atom's number is its place in the cell, and a bonded neighbour is any atom within about 1.3 times the sum of the covalent radii, which at a saddle can be a mere contact. Energies count from the surface before the step, with any arriving gas far away. An imaginary wavenumber is from DFT's curvature along a direction that the optimiser's model gave, so its size is a lower limit. Stiff vibrations are the harmonic ones above 1300 cm⁻¹, of the atoms around the reacting bonds alone. Atoms' moments are Hirshfeld's. A slab's gap and edges are those of the whole thin slab at its k-points, surface states and underside included, so they aren't the material's own. Where a molecule has no bound empty level, its LUMO is a state of its box. The dipole is the whole cell's, and is positive where its positive end is on top.", "in_order": [{"state": "the surface before the step", "is": "a minimum", "lengths_Å": {"Cu112–O115": 1.89, "Cu112–O119": 1.84}, "stiff_vibrations_per_cm": [1392, 1529], "bonded_neighbours_Å": {"Cu112": "O98 1.79, O119 1.84, O115 1.89", "O115": "C114 1.28, Cu112 1.89", "O119": "C117 1.27, Cu112 1.84"}, "bader_charges_e": {"Cu112": 1.21, "O115": -1.19, "O119": -1.17}, "moments_muB": {"cell": 1.0, "Cu112": 0.65, "O115": 0.11}, "gap_eV": {"r²SCAN+rVV10": 1.72, "HSE06-D3(BJ)": 3.4}, "band_edges_from_the_vacuum_eV": {"r²SCAN+rVV10": {"highest_filled": -6.03, "lowest_empty": -4.31}, "HSE06-D3(BJ)": {"highest_filled": -6.73, "lowest_empty": -3.33}}, "dipole_e_Å": 0.61}, {"state": "the arriving gas", "is": "a molecule of CH₂O₂", "lengths_Å": {"O127–H130": 0.97}, "stiff_vibrations_per_cm": [1562, 3030, 3707], "bonded_neighbours_Å": {"O127": "H130 0.97, C128 1.34", "H130": "O127 0.97"}, "bader_charges_e": {"O127": -1.15, "H130": 0.59}, "homo_lumo_gap_eV": {"r²SCAN+rVV10": 6.06, "HSE06-D3(BJ)": 7.47}}, {"state": "the adsorbed complex", "is": "a minimum off the path, the lowest that was found with the gas whole, which may lie at another site", "energy_eV": -1.11, "lengths_Å": {"O127–H130": 1.05, "O129–Cu112": 2.02, "H130–O98": 1.5}, "stiff_vibrations_per_cm": [1335, 1396, 1422, 1543, 1586, 2335, 3072], "bonded_neighbours_Å": {"O98": "Si74 1.60, Cu112 1.93", "Cu112": "O119 1.89, O98 1.93, O115 1.94, O129 2.02", "O127": "H130 1.05, C128 1.29", "O129": "C128 1.23, Cu112 2.02", "H130": "O127 1.05"}, "bader_charges_e": {"O98": -1.5, "Cu112": 1.25, "O127": -1.22, "O129": -1.2, "H130": 0.64, "sum over the atoms from the gas": 0.03}, "moments_muB": {"cell": 1.0, "Cu112": 0.66}, "gap_eV": {"r²SCAN+rVV10": 1.98, "HSE06-D3(BJ)": 3.86}, "dipole_e_Å": 0.46, "other_bonds_since_the_reactants": "Cu112–O129 formed"}, {"state": "the path's start", "is": "a minimum", "energy_eV": -0.66, "lengths_Å": {"H130–O119": 1.81, "Cu112–O127": 3.33, "O127–H130": 0.99, "Cu112–O115": 1.89, "Cu112–O119": 1.87}}, {"state": "the saddle", "is": "a saddle", "energy_eV": 0.02, "lengths_Å": {"H130–O119": 1.15, "Cu112–O127": 2.02, "O127–H130": 1.29, "Cu112–O115": 1.95, "Cu112–O119": 1.99}, "angles_deg": {"O127–H130–O119": 132, "Cu112–O119–H130": 81, "H130–O127–Cu112": 77, "O115–Cu112–O127": 155, "O119–Cu112–O127": 68}, "imaginary_wavenumber_per_cm": 840, "stiff_vibrations_per_cm": [1322, 1370, 1508, 1525, 1841, 3031], "bonded_neighbours_Å": {"Cu112": "O98 1.82, O115 1.95, O119 1.99, O127 2.02", "O115": "C114 1.27, Cu112 1.95", "O119": "H130 1.15, C117 1.32, Cu112 1.99", "O127": "C128 1.31, Cu112 2.02", "H130": "O119 1.15"}, "bader_charges_e": {"Cu112": 1.27, "O115": -1.19, "O119": -1.22, "O127": -1.25, "H130": 0.65}, "moments_muB": {"cell": 1.0, "Cu112": 0.68}, "gap_eV": {"r²SCAN+rVV10": 1.93, "HSE06-D3(BJ)": 3.95}, "dipole_e_Å": 0.74}, {"state": "the path's end", "is": "a minimum", "energy_eV": -0.18, "lengths_Å": {"H130–O119": 0.98, "Cu112–O127": 1.89, "O127–H130": 1.94, "Cu112–O115": 1.99, "Cu112–O119": 2.11}, "stiff_vibrations_per_cm": [1321, 1429, 1496, 1544, 2989, 3555], "bonded_neighbours_Å": {"Cu112": "O98 1.84, O127 1.89, O115 1.99, O119 2.11", "O115": "C114 1.26, Cu112 1.99", "O119": "H130 0.98, C117 1.35, Cu112 2.11", "O127": "C128 1.29, Cu112 1.89", "H130": "O119 0.98"}, "bader_charges_e": {"Cu112": 1.26, "O115": -1.2, "O119": -1.18, "O127": -1.24, "H130": 0.64}, "moments_muB": {"cell": 1.0, "Cu112": 0.67}, "gap_eV": {"r²SCAN+rVV10": 1.85, "HSE06-D3(BJ)": 3.75}, "dipole_e_Å": 0.88}, {"state": "the surface after the step", "is": "a minimum", "lengths_Å": {"Cu112–O127": 1.83}, "stiff_vibrations_per_cm": [1482, 2949], "bonded_neighbours_Å": {"Cu112": "O98 1.79, O127 1.83, O104 1.98", "O127": "C128 1.30, Cu112 1.83"}, "bader_charges_e": {"Cu112": 1.17, "O127": -1.19}, "moments_muB": {"cell": 1.0, "Cu112": 0.64, "O98": 0.15}, "gap_eV": {"r²SCAN+rVV10": 1.28, "HSE06-D3(BJ)": 3.08}, "band_edges_from_the_vacuum_eV": {"r²SCAN+rVV10": {"highest_filled": -7.44, "lowest_empty": -6.16}, "HSE06-D3(BJ)": {"highest_filled": -8.29, "lowest_empty": -5.2}}, "dipole_e_Å": -0.15, "other_bonds_since_the_reactants": "O104–Cu112 formed"}, {"state": "the leaving gas", "is": "a molecule of C₅H₈O₂", "lengths_Å": {"H130–O119": 1.03}, "stiff_vibrations_per_cm": [1336, 1555, 1634, 2612], "bonded_neighbours_Å": {"O115": "C114 1.25", "O119": "H130 1.03, C117 1.31", "H130": "O119 1.03"}, "bader_charges_e": {"O115": -1.2, "O119": -1.2, "H130": 0.64}, "homo_lumo_gap_eV": {"r²SCAN+rVV10": 4.08, "HSE06-D3(BJ)": 4.96}}]}, "structures": {"about": "Positions in Å of the reacting groups and the atoms that hold them, with the vacuum along +z. The slab is periodic in its plane, so two bonded atoms may be printed a cell apart. The minima and saddles are r²SCAN+rVV10's.", "the path's start": "O98 1.31 11.13 13.93; Cu112 2.55 11.55 15.13; C113 4.33 15.23 15.83; C114 3.94 13.80 16.07; O115 2.96 13.39 15.37; C116 4.64 13.01 16.98; C117 4.35 11.68 17.26; C118 5.14 10.93 18.30; O119 3.44 10.99 16.68; H120 5.07 15.58 16.54; H121 4.74 15.31 14.82; H122 3.44 15.87 15.86; H123 5.46 13.47 17.52; H124 5.82 11.58 18.84; H125 5.72 10.15 17.80; H126 4.46 10.44 18.99; O127 1.66 8.91 16.97; C128 1.81 8.11 15.92; O129 2.78 8.09 15.20; H130 2.45 9.51 17.01; H131 0.93 7.47 15.78", "the saddle": "O98 1.30 11.33 13.91; Cu112 2.58 11.37 15.21; C113 4.04 15.31 15.53; C114 3.88 13.86 15.83; O115 2.83 13.30 15.39; C116 4.94 13.19 16.50; C117 4.93 11.87 16.85; C118 6.12 11.15 17.36; O119 3.83 11.17 16.74; H120 4.77 15.79 16.17; H121 4.39 15.40 14.49; H122 3.08 15.82 15.58; H123 5.84 13.76 16.70; H124 6.94 11.83 17.58; H125 6.45 10.43 16.60; H126 5.87 10.57 18.26; O127 2.80 9.44 15.76; C128 2.54 8.20 15.45; O129 3.35 7.30 15.54; H130 3.69 10.06 16.47; H131 1.51 8.03 15.10", "the path's end": "O98 1.39 11.32 13.94; Cu112 2.73 11.39 15.20; C113 3.76 15.53 15.61; C114 3.81 14.06 15.80; O115 2.82 13.36 15.46; C116 5.04 13.51 16.29; C117 5.23 12.22 16.65; C118 6.53 11.59 16.95; O119 4.14 11.43 16.76; H120 4.34 16.04 16.38; H121 4.23 15.77 14.65; H122 2.74 15.90 15.58; H123 5.90 14.17 16.32; H124 7.34 12.32 16.92; H125 6.74 10.83 16.19; H126 6.52 11.10 17.93; O127 3.06 9.57 15.59; C128 2.42 8.48 15.32; O129 2.98 7.40 15.22; H130 4.35 10.47 16.73; H131 1.33 8.57 15.18"}, "notes_on_the_results": {"doubts": ["The path's start lies 0.45 eV above the adsorbed complex. No path up to it was converged, so a higher saddle may lie there. Or a much easier way may start from that complex."]}, "run_times": ["search for the lowest product with the learned potential PET-MAD and D3(BJ), 2 runs (131 to 141 atoms): 439 to 915 s each on 16 vCPUs (AMD EPYC, Intel Xeon).", "first guesses at the step's saddles with the learned potential PET-MAD and D3(BJ), 2 runs (131 to 141 atoms): 388 to 478 s each on 16 vCPUs (AMD EPYC, Intel Xeon).", "relaxations with a learned potential, and not DFT, 3 runs (116 to 131 atoms): 47 to 59 s each on one shared H100.", "checks of the proposed structures with the learned potential PET-MAD and D3(BJ), 3 runs (131 to 141 atoms): 117 to 443 s each on 8 vCPUs (AMD EPYC).", "r²SCAN+rVV10 relaxation in our DFT code, with the learned potential PET-MAD choosing the steps, 18 runs (112 to 131 atoms): 32 to 683 s each on 16 vCPUs (AMD EPYC, Intel Xeon).", "r²SCAN+rVV10 single point in our DFT code, with a search for lower electronic states, 21 runs (112 to 131 atoms): 43 to 323 s each on 16 vCPUs (AMD EPYC, AMD EPYC 9755, Intel Xeon, Intel Xeon 6975P-C).", "r²SCAN+rVV10 relaxation of a molecule in our DFT code, with the learned potential PET-MAD choosing the steps, 2 runs (29 atoms): 71 to 670 s each on 16 vCPUs (AMD EPYC).", "r²SCAN+rVV10 single point of a molecule in our DFT code, with a search for lower electronic states (29 atoms): 47 s on 16 vCPUs (AMD EPYC).", "search for the step's paths with the learned potential PET-MAD and D3(BJ) (131 atoms): 3,930 s on 16 vCPUs (Intel Xeon).", "searches for saddles and their ends with a learned potential, and not DFT, 3 runs (131 atoms): 41 to 494 s each on one shared H100.", "turning groups about their bonds, with no energies: 3 s on 4 vCPUs (AMD EPYC).", "r²SCAN+rVV10 relaxation of a molecule in our DFT code, with the learned potential PET-MAD choosing the steps, 3 runs (5 to 15 atoms): 24 to 43 s each on 8 vCPUs (AMD EPYC).", "r²SCAN+rVV10 single point of a molecule in our DFT code, with a search for lower electronic states, 3 runs (5 to 15 atoms): 16 to 83 s each on 8 vCPUs (AMD EPYC, Intel Xeon).", "r²SCAN+rVV10 search for saddles and their ends in our DFT code, with the learned potential PET-MAD choosing the steps (131 atoms): 2,448 s on 16 vCPUs (Intel Xeon).", "rev-vdW-DF2 single point in our DFT code, with a search for lower electronic states, 2 runs (116 to 126 atoms): 150 to 215 s each on 16 vCPUs (Intel Xeon).", "RPBE single point in our DFT code, with a search for lower electronic states, 2 runs (116 to 126 atoms): 57 to 84 s each on 16 vCPUs (AMD EPYC).", "HSE06-D3(BJ) single point in our DFT code, with a search for lower electronic states, 2 runs (116 to 126 atoms): 15 to 20 s each on one H100.", "ωB97M-V single point in our DFT code, with a search for lower electronic states, 2 runs (116 to 126 atoms): 48 to 50 s each on one H100.", "rev-vdW-DF2 single point of a molecule in our DFT code, with a search for lower electronic states, 2 runs (5 to 15 atoms): 10 to 45 s each on 8 vCPUs (AMD EPYC, Intel Xeon).", "RPBE single point of a molecule in our DFT code, with a search for lower electronic states, 2 runs (5 to 15 atoms): 7 to 27 s each on 8 vCPUs (AMD EPYC, Intel Xeon).", "HSE06-D3(BJ) single point of a molecule in our DFT code, with a search for lower electronic states, 2 runs (5 to 15 atoms): 16 to 107 s each on 8 vCPUs (AMD EPYC, Intel Xeon).", "ωB97M-V single point of a molecule in our DFT code, with a search for lower electronic states, 2 runs (5 to 15 atoms): 42 to 189 s each on 8 vCPUs (AMD EPYC, Intel Xeon).", "rev-vdW-DF2 single points on 4 structures in our DFT code, with a search for lower electronic states (131 atoms): 625 s on 16 vCPUs (Intel Xeon).", "RPBE single points on 4 structures in our DFT code, with a search for lower electronic states (131 atoms): 275 s on 16 vCPUs (AMD EPYC).", "HSE06-D3(BJ) single points on 4 structures in our DFT code, with a search for lower electronic states (131 atoms): 64 s on one H100.", "ωB97M-V single points on 4 structures in our DFT code, with a search for lower electronic states (131 atoms): 168 s on one H100.", "r²SCAN+rVV10 force constants by finite differences in our DFT code, 5 runs (116 to 131 atoms): 809 to 2,940 s each on 16 vCPUs (AMD EPYC, Intel Xeon).", "r²SCAN+rVV10 force constants by finite differences in our DFT code, 2 runs (5 to 15 atoms): 130 to 243 s each on 8 vCPUs (Intel Xeon)."]}